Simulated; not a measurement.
{"formula": "LiTl2AgSe4", "space_group": "I-4", "property": "effective masses", "method": {"name": "r²SCAN+rVV10 without spin–orbit coupling or phonons, as the bare bands' conductivity masses, averaged over each edge's carriers at 300 K", "program": "The DFT code and BoltzTraP2 26.3.1"}, "notes": ["A carrier's mass is the harmonic mean over directions.", "The distance to the next band is the least at one k-point, among the states within 0.1 eV of the edge.", "A density-of-states mass gives the effective density of states at 300 K, and can lie under the conductivity mass where a band isn't parabolic.", "Spin–orbit coupling on its heavy atoms can change the masses markedly.", "Spin–orbit coupling splits a degenerate valence top, and can make the holes' density-of-states mass lighter.", "The remaining notes are on the crystal's structure and ground state.", "r²SCAN+rVV10 puts Cu's and Ag's filled d levels too high, so such a compound's gap is typically 0.6 to 1.1 eV too narrow, and can close."], "caution": "Some of these results are doubtful; see the notes after them.", "values": {"electron_mass_mₑ": 0.088, "electron_masses_by_direction_mₑ": {"in the ab plane": 0.084, "along c": 0.099}, "electron_density_of_states_mass_mₑ": 0.077, "effective_density_of_conduction_states_at_300_K_per_cm3": 5.3e+17, "conduction_bottom_at": "Γ", "distance_to_the_next_conduction_band_eV": 1.72, "hole_mass_mₑ": 0.83, "hole_masses_by_direction_mₑ": {"in the ab plane": 0.81, "along c": 0.9}, "hole_density_of_states_mass_mₑ": 2.0, "effective_density_of_valence_states_at_300_K_per_cm3": 7.2e+19, "valence_top_at": "Γ", "distance_to_the_next_valence_band_eV": 0.0}, "structure": {"cell": {"a": 6.063, "c": 12.073}, "sites": [["Li", "2a", 0, 0, 0], ["Tl", "2b", 0, 0, 0.5], ["Tl", "2c", 0, 0.5, 0.25], ["Ag", "2d", 0, 0.5, 0.75], ["Se", "8g", 0.2364, 0.2431, 0.8782]], "relaxed_in": "r²SCAN+rVV10", "starting_structure": "a calculated one, made by putting other elements into a structure from the Materials Project or the Crystallography Open Database and relaxing it with the learned potential PET-OMat"}, "ground_state": {"method": "r²SCAN+rVV10", "program": "dft", "energy_above_hull_meV_per_atom": 18, "magnetic_order": "none"}, "notes_on_the_results": {"notes": ["Two bands meet at the valence top, to within 5 meV.", "The gap of these bands, 0.36 eV, is well under HSE06's with spin–orbit coupling, 0.75, so a light band's mass is probably too light."], "on_the_method": {"known_error": "These bands' gap is far from HSE06's, which our tests don't cover, and a light band's mass can then be off by a factor of two or more."}}, "run_times": {"this_property": ["r²SCAN+rVV10 single point with band energies (8 atoms, 5×5×5 k-mesh, bands at 39 k-points): 20 s on 4 vCPUs (Intel Xeon).", "r²SCAN+rVV10 single point with band energies, 5 runs (8 atoms, 5×5×5 k-mesh): from 16 s (bands at 270 k-points) to 30 s (bands at 223 k-points) on 16 vCPUs (Intel Xeon), summing to 2.0 min.", "BoltzTraP2, band interpolation and Boltzmann transport (8 atoms, 4 bands, 772 irreducible k-points): 28 s on 4 vCPUs (AMD EPYC).", "Together these used 35 vCPU-minutes."]}}